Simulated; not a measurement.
{"formula": "WFeAl", "space_group": "I4mm", "property": "altermagnetism and spin splitting", "method": {"name": "r²SCAN", "program": "dft", "known_error": "Its classing of a given order agreed with a second analysis for all 137 antiferromagnets in our tests, so it is as sure as the calculated order and structure."}, "notes": ["In the calculated order, spins are opposed in all of the Fe–Fe pairs at 2.87 Å and in none at 4.06 Å. The real crystal's pattern can be another.", "The values leave out spin–orbit coupling.", "The remaining notes are on the crystal's structure and ground state.", "r²SCAN puts the magnetic metals Cr, Fe and Co too low in energy beside many of their compounds, so one that has been made can seem unstable, most of all where that element is among its competing phases.", "r²SCAN can give a metal moments that are too large, or that the real one lacks, and can choose the wrong order."], "structure": {"cell": {"a": 2.873, "c": 9.778}, "sites": [["W", "2a", 0, 0, 0], ["Fe", "2a", 0, 0, 0.3412], ["Al", "2a", 0, 0, 0.6908]], "relaxed_in": "r²SCAN", "starting_structure": "a calculated one from the Alexandria database"}, "values": {"is_altermagnet": false, "largest_spin_moment_within_a_sphere_μB": 1.7}, "ground_state": {"method": "r²SCAN", "program": "dft", "energy_above_hull_meV_per_atom": 117, "magnetic_order": "antiferromagnetic"}, "notes_on_the_results": {"notes": ["It isn't an altermagnet, since a translation takes one spin's atoms to the other's, which makes the two spins' bands the same at every k-point. None of the orders that were searched is one."]}}